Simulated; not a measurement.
{"formula": "CdGa2S4", "space_group": "I-4", "property": "relaxed structure and ground state", "method": {"name": "r²SCANh", "program": "dft", "in_general": "The crystal is relaxed with density functional theory in a plane-wave PAW code, using r²SCANh, a hybrid of r²SCAN with a tenth of exact exchange, with spin. DFT starts from a learned potential's guess (PET-MAD or PET-OMat) where that lies near the starting structure, and from the starting structure too where the guess goes far. A few collinear magnetic orders are tried wherever a moment survives, and the relaxation keeps the starting symmetry unless such an order lowers it. All this is at 0 K, for perfectly ordered crystals, without zero-point energy, spin–orbit coupling, a Hubbard U or long-range dispersion forces. Here r²SCAN relaxes each crystal first and searches its magnetic orders. r²SCANh then relaxes it again on a coarser k-mesh, and its energy is corrected to the usual mesh by the change that r²SCAN shows between the two. That leaves an error of about 2 meV per atom in an insulator, and up to 20 in a metal. Where both functionals give a crystal no moments and a gap of over 0.15 eV, and r²SCAN shows that the coarser mesh displaces its structure, that is corrected in the same way."}, "structure": {"cell": {"a": 5.594, "c": 10.194}, "sites": [["Cd", "2a", 0, 0, 0], ["Ga", "2b", 0, 0, 0.5], ["Ga", "2c", 0, 0.5, 0.25], ["S", "8g", 0.234, 0.2264, 0.6349]], "relaxed_in": "r²SCANh", "starting_structure": "a measured one from the Crystallography Open Database", "before_relaxation": {"space_group": "I-4", "cell": {"a": 5.576, "c": 10.074}, "sites": [["Cd", "2a", 0, 0, 0], ["Ga", "2b", 0, 0, 0.5], ["Ga", "2c", 0, 0.5, 0.25], ["S", "8g", 0.23, 0.24, 0.64]]}}, "values": {"volume_Å3_per_atom": 22.78, "density_g_per_cm3": 3.96, "formation_energy_eV_per_atom": -0.878, "band_gap_eV": 3.35, "least_direct_gap_eV": 3.35, "magnetic_order": "none"}, "measured": ["Measured at an unlisted temperature: a = 5.576 Å and c = 10.074 Å (Hahn et al., Zeitschrift für anorganische und allgemeine Chemie 279, 241, 1955; COD 1537372). The relaxed volume is 1.9% larger. In the measured cell, the relaxed fractional coordinates put every atom within 0.10 Å of its measured place."], "notes_on_the_results": {"notes": ["Relaxed CdGa₂S₄: space group I-4, 7 atoms in the primitive cell, 22.78 Å³ per atom, 3.96 g/cm³", "Neighbours: Cd has 4 S at 2.54 Å [CdS₄ tetrahedron, angles 107 to 114°]. Ga1 has 4 S at 2.28 Å [GaS₄ tetrahedron]. Ga2 has 4 S at 2.28 Å [GaS₄ tetrahedron, angles 105 to 118°]. S has 2 Ga at 2.28 Å (112° apart) and 1 Cd at 2.54 Å. The shortest Cd–Ga distance is 3.78 Å and Ga–Ga 3.78 Å.", "Formation energy: −0.878 eV per atom, from hcp Cd (space group P6_3/mmc), α-Ga (space group Cmce) and orthorhombic S₈ (space group Fddd).", "Magnetism: no moments.", "r²SCAN had relaxed the crystal to 22.84 Å³ per atom.", "Band gap (r²SCANh): 3.35 eV, direct, at Γ. On this structure r²SCAN's gap is 2.74 eV, and direct."]}, "run_times": {"this_calculation": ["r²SCAN single point, 4 runs (7 atoms): from 6 s (245 k-points) to 17 s (4×4×4 k-mesh, spin-polarised) on 4 vCPUs, summing to 41 s.", "r²SCAN relaxation (7 atoms, 4×4×4 k-mesh, 4 steps): 9 s on 4 vCPUs (Intel Xeon).", "r²SCANh relaxation (7 atoms, 32 k-points, 3 steps): 18 s on 16 vCPUs (AMD EPYC).", "r²SCAN single point with band energies, 2 runs (7 atoms, 4×4×4 k-mesh): 14 s (bands at 18 k-points) and 24 s (bands at 80 k-points) on 4 vCPUs (AMD EPYC).", "r²SCANh single point with band energies (7 atoms, 4×4×4 k-mesh, bands at 2 k-points): 22 s on 16 vCPUs (AMD EPYC).", "Together these used 17 vCPU-minutes."]}}